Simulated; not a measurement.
{"material": "amorphous Si₇₈C₂₂ at 2.298 g/cm³", "family": "covalent amorphous films", "design": {"base": "Si", "second": "C", "second_percent": 22, "third": null, "third_percent": 0, "fourth": null, "fourth_percent": 0, "packing": 95}, "nominal_atomic_percent": {"C": 22.0, "Si": 78.0}, "method": "One cell of this glass, which learned potentials quenched from the melt and DFT then relaxed. One cell's values scatter about the glass's. Springs hindered gas molecules from forming while it was hot, and where there is Si they also hinder any O from bonding to C or H. The density is an input. So fast a quench leaves far more dangling bonds than a real film has, and the composition may really crystallise or unmix. VASP then calculated the cells in r²SCAN+rVV10 at one k-point, without spin. A cell counts as relaxed if no force is over 0.15 eV/Å. A learned potential proposes how the ions follow a strain or a field, and directions in which it slides are pinned. That can leave one cell's modulus a fifth too high. The moduli are Voigt's averages, an upper bound. Neighbours are counted within 0.4 Å of the sum of their covalent radii but not across four-membered rings, and their means are over the atoms other than hydrogen. The mean bond length averages each kind of bond's median, and leaves out bonds to hydrogen. The formation energy is from the elements' crystals and molecules, whose runs had their own cutoff and k-meshes, with no correction. The electrons' responses are plain r²SCAN's. The spectrum is of independent electrons on a finer mesh, with the empty bands raised by HSE06's shift. The index is at 633 nm, from ε∞ in a finite field, with that spectrum's dispersion. A defect's absorption can pull a cell's index below √ε∞.", "check_against_measurements": {"summary": "Against measurements on deposited films, at their measured densities, this method's mean error, and its root-mean-square error in a change, were: Young's modulus 15% high and 31% (9 cases, and 4 with no value); index 31% high and 76% (10 cases, and 7 with no value); dielectric constant κ 4% low and 23% (13 cases, and 1 with no value). Over amorphous materials of all sorts, they were 1% high and 2% for 50 bond lengths, and 1% high and 13% for 53 coordination numbers. The index did no better than predicting no change. No formation energy or thermal conductivity was compared.", "properties": {"Young's modulus": {"bar": "missed, with an error in a change of 31%, against a bar of 22% and 143% for predicting no change", "least_change_taken_as_resolved": "37%"}, "dielectric constant κ": {"bar": "missed, with an error in a change of 23%, against a bar of 15% and 40% for predicting no change", "least_change_taken_as_resolved": "27%"}, "mean bond length": {"bar": "missed, with an error in a change of 2.7% among films, against a bar of 2% and 22% for predicting no change", "least_change_taken_as_resolved": "4%"}, "mean coordination number": {"bar": "missed, with an error in a change of 13% (15% among films), against a bar of 10% and 69% for predicting no change", "least_change_taken_as_resolved": "17%"}}, "failed": {"refractive index": "an error in a change of 76%, against a bar of 3.5% and 18% for predicting no change"}}, "atoms_in_the_cell": {"C": 22, "Si": 78}, "density_g_per_cm3": 2.298, "youngs_modulus_gpa": 120.435, "mean_coordination": 3.96, "mean_bond_length_angstrom": 2.192, "formation_energy_ev_per_atom": 0.318, "pressure_gpa": -4.924, "bulk_modulus_gpa": 66.752, "shear_modulus_gpa": 50.211, "failures": [], "structure_from_the_learned_potential": {"cubic_cell_side_angstrom": 12.105, "positions_angstrom": {"C": [[10.017, 8.077, 9.737], [7.821, 9.008, 2.07], [9.827, 6.045, 7.299], [5.191, 9.672, 0.413], [7.459, 11.782, 0.882], [5.464, 7.109, 1.57], [7.45, 8.19, 11.235], [4.899, 7.081, 10.32], [0.467, 7.255, 11.326], [7.96, 5.902, 2.747], [9.86, 11.386, 2.844], [10.063, 7.561, 0.722], [7.542, 2.702, 0.744], [9.658, 10.439, 11.857], [10.427, 7.727, 3.487], [7.595, 5.835, 9.188], [10.489, 5.187, 10.417], [6.769, 5.153, 11.977], [10.89, 1.751, 4.653], [10.317, 2.094, 1.594], [11.717, 4.867, 1.147], [7.76, 1.206, 3.498]], "Si": [[4.09, 8.563, 11.379], [3.598, 5.687, 10.227], [5.345, 5.333, 1.081], [0.068, 4.477, 9.873], [7.155, 11.611, 4.486], [4.682, 5.011, 4.135], [4.54, 11.873, 9.048], [1.879, 0.713, 8.44], [6.715, 6.525, 10.711], [11.64, 6.112, 6.713], [6.755, 11.621, 9.861], [6.473, 3.369, 11.407], [8.732, 7.519, 6.728], [11.557, 10.733, 11.297], [2.449, 2.122, 4.921], [6.25, 6.632, 3.245], [9.659, 1.178, 3.175], [2.153, 2.767, 7.199], [11.83, 9.305, 6.423], [3.273, 11.269, 7.099], [6.555, 8.462, 0.762], [0.403, 2.556, 3.719], [9.628, 3.476, 10.26], [11.813, 0.122, 9.309], [7.013, 9.306, 9.691], [10.179, 3.965, 1.807], [9.971, 8.651, 5.052], [3.092, 11.686, 2.383], [10.701, 10.953, 7.69], [8.755, 10.604, 1.53], [2.637, 11.879, 4.795], [0.104, 1.778, 1.43], [9.095, 9.173, 8.464], [1.253, 8.083, 0.707], [5.988, 11.231, 11.99], [1.412, 6.399, 9.938], [11.836, 8.552, 10.076], [6.952, 1.239, 1.797], [7.507, 3.881, 9.234], [5.281, 4.832, 6.656], [9.2, 2.072, 0.046], [6.667, 6.553, 7.614], [8.966, 7.472, 2.276], [9.052, 4.547, 6.224], [9.283, 8.572, 11.421], [0.936, 7.892, 7.997], [9.196, 4.902, 3.849], [0.733, 3.729, 0.086], [3.094, 4.515, 0.268], [3.08, 9.094, 8.036], [4.576, 1.394, 1.849], [8.57, 11.974, 11.43], [4.392, 9.754, 2.145], [2.814, 5.542, 2.554], [0.157, 3.872, 7.496], [2.929, 10.226, 10.107], [3.669, 1.838, 9.683], [7.099, 3.367, 6.817], [3.858, 3.936, 8.445], [0.495, 4.95, 2.88], [5.195, 8.071, 8.697], [10.995, 0.04, 5.616], [4.27, 2.541, 11.89], [0.573, 10.769, 4.776], [3.537, 7.64, 1.582], [10.7, 2.138, 8.601], [11.598, 10.66, 2.636], [6.62, 1.745, 4.957], [10.497, 2.713, 6.278], [7.973, 4.598, 1.227], [6.448, 9.361, 3.45], [11.164, 6.165, 4.266], [11.122, 6.196, 12.02], [9.517, 6.267, 9.182], [0.89, 11.667, 1.076], [11.359, 8.414, 1.972], [9.343, 10.867, 4.604], [4.578, 2.639, 3.927]]}}, "structure_relaxed_by_dft": {"cubic_cell_side_angstrom": 12.105, "positions_angstrom": {"C": [[10.012, 8.082, 9.725], [7.834, 9.017, 2.084], [9.813, 6.053, 7.281], [5.239, 9.693, 0.376], [7.468, 11.797, 0.879], [5.496, 7.116, 1.551], [7.444, 8.207, 11.21], [4.91, 7.085, 10.325], [0.451, 7.23, 11.344], [7.955, 5.892, 2.757], [9.87, 11.385, 2.846], [10.02, 7.549, 0.72], [7.555, 2.698, 0.737], [9.668, 10.451, 11.85], [10.391, 7.706, 3.518], [7.587, 5.844, 9.168], [10.45, 5.187, 10.425], [6.79, 5.157, 11.957], [10.929, 1.745, 4.678], [10.344, 2.085, 1.601], [11.711, 4.852, 1.139], [7.773, 1.21, 3.508]], "Si": [[4.12, 8.53, 11.415], [3.598, 5.696, 10.241], [5.393, 5.327, 1.115], [0.042, 4.458, 9.888], [7.153, 11.621, 4.479], [4.678, 5.026, 4.114], [4.501, 11.85, 9.073], [1.908, 0.728, 8.442], [6.724, 6.535, 10.698], [11.632, 6.141, 6.691], [6.78, 11.67, 9.822], [6.473, 3.363, 11.403], [8.688, 7.541, 6.719], [11.555, 10.727, 11.282], [2.449, 2.131, 4.927], [6.23, 6.622, 3.237], [9.677, 1.181, 3.183], [2.141, 2.784, 7.196], [11.837, 9.273, 6.413], [3.258, 11.253, 7.095], [6.578, 8.473, 0.756], [0.437, 2.554, 3.711], [9.618, 3.471, 10.274], [11.839, 0.087, 9.301], [6.995, 9.33, 9.679], [10.174, 3.96, 1.816], [9.933, 8.659, 5.066], [3.117, 11.686, 2.387], [10.711, 10.918, 7.681], [8.756, 10.603, 1.533], [2.592, 11.882, 4.797], [0.142, 1.766, 1.441], [9.071, 9.2, 8.461], [1.2, 8.103, 0.751], [6.081, 11.194, 11.939], [1.421, 6.364, 9.954], [11.842, 8.538, 10.078], [6.954, 1.254, 1.808], [7.488, 3.877, 9.25], [5.255, 4.856, 6.638], [9.219, 2.068, 0.057], [6.639, 6.579, 7.599], [8.939, 7.464, 2.284], [9.048, 4.561, 6.217], [9.27, 8.571, 11.411], [0.93, 7.861, 8.031], [9.174, 4.863, 3.851], [0.747, 3.693, 0.075], [3.084, 4.513, 0.267], [3.063, 9.082, 8.041], [4.582, 1.416, 1.898], [8.592, 11.987, 11.425], [4.443, 9.776, 2.137], [2.801, 5.578, 2.489], [0.158, 3.925, 7.477], [2.932, 10.189, 10.132], [3.685, 1.845, 9.716], [7.094, 3.406, 6.84], [3.854, 3.954, 8.453], [0.498, 4.952, 2.864], [5.182, 8.089, 8.69], [11.018, 0.004, 5.61], [4.284, 2.524, 11.917], [0.571, 10.72, 4.741], [3.549, 7.708, 1.49], [10.708, 2.122, 8.629], [11.594, 10.631, 2.617], [6.615, 1.75, 4.972], [10.498, 2.734, 6.294], [7.962, 4.589, 1.225], [6.461, 9.393, 3.477], [11.146, 6.131, 4.251], [11.094, 6.189, 12.035], [9.506, 6.273, 9.175], [0.889, 11.647, 1.073], [11.317, 8.356, 1.988], [9.328, 10.876, 4.614], [4.57, 2.669, 3.925]]}}, "run_times": ["melt and quenches on learned NEPs in LAMMPS, and an anneal on PET-MAD-S 1.6, 6 runs (100 atoms): 4,339 to 4,509 s each on 4 vCPUs (AMD EPYC).", "r²SCAN+rVV10 relaxation in VASP, 6 runs (100 atoms): 411 to 1,927 s each on 16 vCPUs (AMD EPYC).", "r²SCAN response to a field in VASP, 3 runs (100 atoms): 807 to 2,002 s each on 16 vCPUs (AMD EPYC, Intel Xeon).", "r²SCAN+rVV10 force constants in VASP, 3 runs (100 atoms): 438 to 610 s each on 16 vCPUs (AMD EPYC, Intel Xeon).", "r²SCAN+rVV10 elastic constants in VASP, 6 runs (100 atoms): 618 to 1,252 s each on 16 vCPUs (AMD EPYC, Intel Xeon).", "HSE06 levels in VASP, 4 runs (100 atoms): 96 to 405 s each on 16 vCPUs (AMD EPYC, Intel Xeon).", "r²SCAN optical spectrum in VASP, 4 runs (100 atoms): 401 to 550 s each on 16 vCPUs (AMD EPYC, Intel Xeon).", "r²SCAN response to a field in VASP, with no result: 37 s on 16 vCPUs (Intel Xeon)."]}